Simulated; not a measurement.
{"formula": "Mg4Rh3Cu", "space_group": "I4/mmm", "property": "optical response and colour of a metal", "method": {"name": "r²SCAN", "program": "dft", "known_error": "In our tests on 21 metals, its reflectance near 633 nm missed the measured one by 4 percentage points in the median, but by 19 to 28 in copper, TiN and AuAl₂, and in an earlier test by 38 in VN."}, "notes": ["The spectrum is that of independent particles, without local fields or spin–orbit coupling. The free electrons' damping isn't calculated, but taken as 0.1 eV. The transitions between bands are smeared by 0.1 eV, and their lifetimes, which would smooth peaks and dips, are left out.", "A reflectance is a flat surface's at normal incidence, and the colour is that of its mirror reflection in daylight. They and ε are means over polarisations. The film is free-standing and has that mean ε, and the sunlight is AM1.5G. The sphere is far smaller than the wavelength, and a value for a range is a mean over photon energy.", "The lowest plasmon is taken as the first energy at which ε₁ rises through zero with an ε₂ under 2, or under 5 if that zero is sharp. The strongest peak of energy loss can lie far higher. Over 8 eV ε₁ often grazes zero, so the plasmon can be many eV wide, and another zero could have counted. Its energy hasn't been tested against measurement."], "structure": {"cell": {"a": 4.377, "c": 12.322}, "sites": [["Mg", "8g", 0, 0.5, 0.1276], ["Rh", "2a", 0, 0, 0], ["Rh", "4e", 0, 0, 0.2508], ["Cu", "2b", 0, 0, 0.5]], "relaxed_in": "r²SCAN", "starting_structure": "a calculated one from the Alexandria database"}, "values": {"unscreened_plasma_energy_of_free_electrons_eV": 5.33, "least_unscreened_plasma_energy_over_polarisations_eV": 4.91, "polarisation_of_plasmon_and_onset": "across c", "lowest_plasmon_eV": 15.03, "interband_onset_eV": null, "reflectance_percent": {"450 nm": 53, "550 nm": 62, "633 nm": 65, "650 nm": 65}, "permittivity_at_633_nm": {"ε1": -10, "ε2": 17}, "interband_ε2": {"0.5 eV": 33, "0.75 eV": 47, "1 eV": 34, "1.25 eV": 30, "1.5 eV": 24, "2 eV": 16, "3 eV": 8.6, "5 eV": 5.0}, "plasmonic_quality_−ε1/ε2_at_633_nm": 0.59, "colour_CIELAB": {"L*": 83, "a*": 0, "b*": 8, "C*": 8}, "sunlight_absorbed_by_an_opaque_piece_percent": 35, "daylight_through_a_10_nm_film_percent": 30, "width_of_hyperbolic_range_eV": 0.0, "absorption_of_a_small_sphere_in_water_um2_per_um3": {"400 to 700 nm": 23, "700 to 1350 nm": 4.8}, "mean_interband_ε2_from_800_to_2500_nm": 35}, "ground_state": {"method": "r²SCAN", "program": "dft", "energy_above_hull_meV_per_atom": 2, "magnetic_order": "none"}, "notes_on_the_results": {"notes": ["The free electrons' plasma energy is 5.33 eV (5.5 across c and 4.9 along c). The plasmon is given for light polarised across c, where the crystal conducts best. That polarisation's ε₁ first rises through zero at 6.58 eV, but with an ε₂ of 2.4 that is too damped to count as a plasmon. With such a loss a zero counts only if its width is under a fifth of its energy, and this one's width is 2.67 eV. The lowest zero that is sharp, or has little loss, is the plasmon at 15.03 eV. By axis, the lowest plasmons are: none under 8 eV (a zero at 6.58 eV is too damped) across c and 6.79 eV along c.", "Up to 8 eV, the mean ε₂ of the transitions between bands has a local peak of 48 at 0.7 eV. For light polarised across c, the ε₂ of the transitions between bands is already over 1 at 0.3 eV, the lowest energy that is looked at, so no onset is given. A clear window, in which it stays under 1 just above the plasmon, is looked for only where the plasmon lies under 5 eV.", "The absorption of a small sphere of it in water has no strong, clear peak between 0.5 and 5 eV, but rises to 104 μm² per μm³ by 5 eV. The sphere's plasmon needs ε₁ near −3.5 and a small ε₂.", "From 6.58 eV to 6.79 eV, ε₁ is negative for one polarisation and positive for another. But to count as hyperbolic it has to be larger in size than ε₂ in both, and no such range is 0.05 eV wide. Within that stretch it comes nearest at 6.72 eV, where ε is 0.20 + 2.5i across c and −0.17 + 1.9i along c."]}, "run_times": {"this_property": ["r²SCAN single point with independent-particle optics (8 atoms, 512 k-points, 52 empty bands, k·p interpolation between the k-points): 6.5 min on 4 vCPUs (AMD EPYC)."]}}